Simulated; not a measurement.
{"formula": "La5In2", "space_group": "C2/c", "property": "plasma frequency and Fermi velocity", "method": {"name": "r²SCAN", "program": "The DFT code and BoltzTraP2 26.3.1", "known_error": "In our tests on 28 metals, its plasma frequencies missed the measured ones by 13% in the median and were mostly too high, most of all in the magnets Fe and FeSn, at 1.7 and 2.6 times the measured."}, "notes": ["BoltzTraP2 interpolated the bands from 946 irreducible k-points. The sums over the Fermi surface are at 300 K, without spin–orbit coupling. The plasma frequency is Drude's, unscreened. All electrons are taken to have one mean free path λ, which isn't calculated. Correlations that make electrons heavier are left out."], "structure": {"cell": {"a": 16.736, "b": 6.025, "c": 9.397, "beta": 97.66}, "sites": [["La", "4e", 0, 0.2211, 0.25], ["La", "8f", 0.1207, 0.2169, 0.9487], ["La", "8f", 0.2241, 0.3645, 0.3245], ["In", "8f", 0.0843, 0.2959, 0.5971]], "relaxed_in": "r²SCAN", "starting_structure": "a calculated one from the Alexandria database"}, "values": {"plasma_frequency_eV": 1.71, "rms_fermi_velocity_1e5_m_per_s": 1.9, "resistivity_times_mean_free_path_1e-16_ohm_m2": 34.0, "lowest_plasma_frequency_eV": 1.59, "highest_plasma_frequency_eV": 1.9, "resistivity_times_mean_free_path_along_best_axis_1e-16_ohm_m2": 28.5, "resistivity_times_mean_free_path_along_worst_axis_1e-16_ohm_m2": 38.4}, "ground_state": {"method": "r²SCAN", "program": "dft", "energy_above_hull_meV_per_atom": 43, "magnetic_order": "none"}, "notes_on_the_results": {"notes": ["The plasma frequency is 1.90 eV normal to the bc plane, 1.63 along b and 1.59 along c, with a root mean square of 1.71. On their own k-mesh, these sums have 1.04 states per eV and atom at the Fermi level.", "The resistivity times λ is 28.5 × 10⁻¹⁶ Ω m² normal to the bc plane, 36.8 along b and 38.4 along c, with a harmonic mean of 34.0.", "The remaining notes are on the crystal's structure and ground state.", "Another structure of this formula, one from Alexandria in space group Ibam, lies 6 meV per atom below the crystal."]}, "run_times": {"this_property": ["r²SCAN single point with band energies, 7 runs (14 atoms, 120 k-points): from 18 s (bands at 50 k-points) to 87 s (bands at 946 k-points) on 16 vCPUs, summing to 6.2 min.", "BoltzTraP2, band interpolation and Boltzmann transport, 4 runs (14 atoms, 10 bands): from 2 s (137 irreducible k-points) to 6 s (946 irreducible k-points) on 4 vCPUs (AMD EPYC), summing to 15 s.", "Together these used 1.7 vCPU-hours."]}}